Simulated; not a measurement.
{"subject": "Diffusion of Ar along the coincidence interface of Mo(110) with Ti-terminated TiN(111)", "series": ["Solutes and the host's own atoms diffusing along the coincidence interface of Mo(110) with Ti-terminated TiN(111), in which the moving element changes", "Diffusion of Ar along interfaces of Mo (bcc), in which the liner or cap changes"], "method": "Plane-wave PAW r²SCAN, at a cutoff of 510 eV, with no spin–orbit coupling, zero-point energy, tunnelling or entropy. The periodic cell has 175 sites and one defect, 7.7 Å from its images. Its size is fixed, as are the atoms at its second interface, 13.5 Å away through the Mo and 9.6 Å on the other side. The perfect crystal's cell has 128 sites, and meshes that are about as dense. A learned potential proposed the defect's forms and the hops between them, some of several atoms at once, from 4.5 Å into the Mo, where heights are negative, to 1.0 Å beyond the interface. The guest wasn't tried on the sites of the TiN or inside that, where it may lie lower. An optimiser of ours then relaxed on r²SCAN's forces the forms that might be lowest, and the forms and saddles of the lowest routes, aiming at 0.03 eV/Å, on 4 k-points and with a Gaussian smearing of 0.25 eV. Those runs had no spin. It passed by those of the host's hops that the potential, corrected by the case's DFT results, put about 0.3 eV or more under their route's top. For some lesser hop it found only a path that stays under the route's top, and no saddle. Hops in which atoms pass from site to site in a ring round the cell were left out. Each relaxed hop was traced from end to end, in steps that move no atom by more than about 1 Å, so a short one may have no points but its ends and its top. No frequencies were calculated. Each energy is a single point on 24 k-points, with a search for lower electronic states, extrapolated from a smearing of 0.15 eV. There the program solves a few k-points and interpolates to the rest, and the search's trials take a coarser mesh. The other methods are such single points on r²SCAN's deciding structures, on 24 k-points, scaled to their own volume of Mo: PBEsol (480 eV, lengths × 0.9932) and RPBE (480 eV, lengths × 1.008). Lengths, charges and moments are r²SCAN's. A route is a chain of hops that carries Ar on without end, at least partly along the named direction, and its migration barrier is its highest point over that defect's lowest form. A guest and its vacancy or extra atom travel together, within about half the cell's width, so routes on which they part are left out. Each activation energy counts from the lowest state in its own cell, so where the interface binds the mover it can have a higher one than the crystal and still carry more. An activation energy adds the cost of forming that defect from the lowest state of Ar in the same cell, with the host's atoms taken from or given to the perfect crystal.", "known_errors": "In random cases without a gap, a second search, twice as hard and on another potential, changed the easiest direction's value by 0.03 eV on average (2% of the mean value), and by over 0.1 eV in 4 of 32, and the other direction's by 0.02 eV on average (1% of the mean value), and by over 0.1 eV in 3 of 32. In tests, mostly of metals' grain boundaries, a new search in a cell of about twice the area changed the easiest direction's value by 0.15 eV on average (8% of the mean value), and by over 0.1 eV in 7 of 12, and the other direction's by 0.13 eV on average (6% of the mean value), and by over 0.1 eV in 3 of 11. One ordered boundary or interface at 0 K isn't a real one, which is more disordered and has many routes.", "lab_check": "This sort missed its lab check, of activation energies along wires' interfaces. Differences between liners or caps were off by 0.39 eV, or 128% of their measured size. Real liners and caps are often amorphous, and ours are crystals.", "clean_interface": {"method": "r²SCAN", "surface_cells_of_wire_and_partner": [14, 13], "angle_between_their_shortest_lattice_vectors_deg": 0.8, "wire_strain_percent": 0, "partner_principal_strains_percent": [0.2, -2.7], "wire_thickness_A": 13.5, "partner_thickness_A": 9.7, "wire_atoms_in_a_full_layer": 14, "wire_atoms_added_at_the_interface": 0, "wires_outer_layers": [{"atoms": 14, "spacing_from_the_partners_first_layer_A": 2.35}], "pairs_across_the_interface": {"Mo-N": {"shortest_A": 3.59}, "Mo-Ti": {"shortest_A": 2.71, "within_3.77_A": {"pairs_per_nm2": 51.9, "mean_A": 3.07}}}, "work_of_separation_J_m2": 5.09, "work_of_parting_one_layer_within_the_wire_J_m2": 6.05, "found_by": "learned potentials' searches over translations and the number of the wire's atoms, with the lowest forms relaxed in r²SCAN. The orientation and termination were chosen, and the interface was kept sharp."}, "in_the_perfect_crystal": [{"defect": "Ar on a site", "searched": {"PET-MAD": {"starts": 5, "forms": 1}, "r²SCAN": {"forms": 1}}, "forms": [{"form": "A", "Ar": {"neighbours_A": {"Mo": [2.77, 2.77, 2.77, 2.78, 2.78, 2.78, 2.78, 2.78, 3.2, 3.2, 3.2, 3.2, 3.2, 3.2]}, "next_atom_beyond_those_A": 4.46, "Voronoi_volume_A3": 16.5, "from_the_nearest_Mo_site_A": 0.0, "Bader_charge_e": -0.3}, "over_the_lowest_form_eV": {"r²SCAN": 0.0}}], "lowest_form_over_the_lowest_state_of_Ar_here_eV": {"r²SCAN": 0.0, "PBEsol": 0.0, "RPBE": 0.0}}, {"defect": "Ar in place of Mo, with one Mo vacancy", "searched": {"PET-MAD": {"starts": 25, "forms": 6, "paths": 12}, "r²SCAN": {"forms": 2, "paths": 1}}, "forms": [{"form": "A", "Ar": {"neighbours_A": {"Mo": [2.7, 2.7, 2.7, 2.7, 2.71, 2.71]}, "next_atom_beyond_those_A": 3.45, "Voronoi_volume_A3": 20.2, "from_the_nearest_Mo_site_A": 1.36, "Bader_charge_e": -0.22}, "emptiest_Mo_site_before_it_was_emptied": {"neighbours_A": {"Mo": [2.73, 2.73, 2.73, 2.73, 2.73, 2.73, 2.73, 2.73, 3.15, 3.15, 3.15, 3.15, 3.15, 3.15]}, "next_atom_beyond_those_A": 4.46, "Voronoi_volume_A3": 15.6}, "nearest_atom_to_that_site_now_A": 1.37, "Ar_to_that_A": 1.37, "over_the_lowest_form_eV": {"r²SCAN": 0.0}}, {"form": "B", "Ar": {"neighbours_A": {"Mo": [2.71, 2.72, 2.77, 2.78, 2.79, 2.79, 2.85, 2.85, 3.14, 3.15, 3.2, 3.2, 3.25, 3.26]}, "next_atom_beyond_those_A": 4.4, "Voronoi_volume_A3": 16.5, "from_the_nearest_Mo_site_A": 0.1, "Bader_charge_e": -0.29}, "emptiest_Mo_site_before_it_was_emptied": {"neighbours_A": {"Mo": [2.73, 2.73, 2.73, 2.73, 2.73, 2.73, 2.73, 2.73, 3.15, 3.15, 3.15, 3.15, 3.15, 3.15]}, "next_atom_beyond_those_A": 4.46, "Voronoi_volume_A3": 15.6}, "nearest_atom_to_that_site_now_A": 2.68, "Ar_to_that_A": 4.36, "over_the_lowest_form_eV": {"r²SCAN": 1.9}}], "lowest_form_over_the_lowest_state_of_Ar_here_eV": {"r²SCAN": 1.16, "PBEsol": 1.44, "RPBE": 1.12}, "main_hops": [{"hop": 1, "between_forms": ["A", "B"], "atoms_that_move_A": [["Mo", 2.7], ["Ar", 1.29]], "Ar_at_the_top": {"neighbours_A": {"Mo": [2.61, 2.62, 2.71, 2.75, 2.88, 2.93, 3.03, 3.04, 3.05, 3.05, 3.27]}, "next_atom_beyond_those_A": 3.46, "Voronoi_volume_A3": 17.3, "Bader_charge_e": -0.27}, "top_over_its_two_ends_eV": {"r²SCAN": [2.59, 0.7]}, "top_over_the_lowest_form_eV": {"r²SCAN": 2.59}}], "lowest_route_in_any_direction": {"hops_in_a_repeat": 4, "repeat_A": 3.15, "highest_hop": 1, "migration_barrier_eV": {"r²SCAN": 2.59, "PBEsol": 2.35, "RPBE": 2.33}}}, {"defect": "Ar as an interstitial, or on a site beside an interstitial Mo atom", "searched": {"PET-MAD": {"starts": 46, "forms": 4, "paths": 310}, "r²SCAN": {"forms": 1, "paths": 4, "further_tops_looked_at": 11}}, "forms": [{"form": "A", "Ar": {"neighbours_A": {"Mo": [2.21, 2.21, 2.21, 2.21]}, "next_atom_beyond_those_A": 2.91, "Voronoi_volume_A3": 13.0, "from_the_nearest_Mo_site_A": 1.76, "Bader_charge_e": -0.53}, "over_the_lowest_form_eV": {"r²SCAN": 0.0}}], "lowest_form_over_the_lowest_state_of_Ar_here_eV": {"r²SCAN": 4.27, "PBEsol": 4.33, "RPBE": 4.32}, "main_hops": [{"hop": 1, "between_forms": ["A", "A"], "atoms_that_move_A": [["Ar", 1.11]], "Ar_at_the_top": {"neighbours_A": {"Mo": [2.19, 2.19, 2.19, 2.46, 2.46]}, "next_atom_beyond_those_A": 2.98, "Voronoi_volume_A3": 13.1, "Bader_charge_e": -0.53}, "top_over_its_two_ends_eV": {"r²SCAN": [0.21, 0.21]}, "top_over_the_lowest_form_eV": {"r²SCAN": 0.21}}], "lowest_route_in_any_direction": {"hops_in_a_repeat": 4, "repeat_A": 3.15, "highest_hop": 1, "migration_barrier_eV": {"r²SCAN": 0.21, "PBEsol": 0.18, "RPBE": 0.2}}}], "at_the_interface": [{"defect": "Ar on a site", "searched": {"PET-MAD": {"starts": 44, "forms": 28}, "r²SCAN": {"forms": 6}}, "forms": [{"form": "A", "Ar": {"height_A": -0.71, "neighbours_A": {"Ti": [2.44, 2.55, 3.09], "Mo": [2.68, 2.79, 2.94, 2.96], "N": [3.1]}, "next_atom_beyond_those_A": 3.17, "Voronoi_volume_A3": 17.5, "from_the_nearest_Mo_site_A": 0.5, "Bader_charge_e": -0.32}, "over_the_lowest_form_eV": {"r²SCAN": 0.0}}, {"form": "B", "Ar": {"height_A": -0.69, "neighbours_A": {"Ti": [2.48, 2.5], "Mo": [2.75, 2.83, 2.91, 2.94]}, "next_atom_beyond_those_A": 3.12, "Voronoi_volume_A3": 17.6, "from_the_nearest_Mo_site_A": 0.49, "Bader_charge_e": -0.33}, "over_the_lowest_form_eV": {"r²SCAN": 0.02}}, {"form": "C", "Ar": {"height_A": -0.71, "neighbours_A": {"Ti": [2.42, 2.63, 2.95], "Mo": [2.67, 2.78, 2.93, 2.96], "N": [3.07]}, "next_atom_beyond_those_A": 3.17, "Voronoi_volume_A3": 17.4, "from_the_nearest_Mo_site_A": 0.52, "Bader_charge_e": -0.32}, "over_the_lowest_form_eV": {"r²SCAN": 0.03}}], "lowest_form_over_the_lowest_state_of_Ar_here_eV": {"r²SCAN": 0.0, "PBEsol": 0.0, "RPBE": 0.0}}, {"defect": "Ar in place of Mo, with one Mo vacancy", "searched": {"PET-MAD": {"starts": 312, "forms": 181, "paths": 446}, "r²SCAN": {"forms": 17, "paths": 11, "further_tops_looked_at": 17}}, "forms": [{"form": "A", "Ar": {"height_A": -0.71, "neighbours_A": {"Ti": [2.5, 2.61, 2.84], "Mo": [2.82, 2.83, 3.03, 3.1]}, "next_atom_beyond_those_A": 3.36, "Voronoi_volume_A3": 21.0, "from_the_nearest_Mo_site_A": 1.3, "Bader_charge_e": -0.27}, "emptiest_Mo_site_before_it_was_emptied": {"height_A": -1.21, "neighbours_A": {"Mo": [2.68, 2.68, 2.69, 2.71, 2.74, 2.75, 3.12, 3.14, 3.19, 3.22], "Ti": [2.73, 3.05, 3.12]}, "next_atom_beyond_those_A": 3.61, "Voronoi_volume_A3": 16.2}, "nearest_atom_to_that_site_now_A": 1.56, "Ar_to_that_A": 1.56, "over_the_lowest_form_eV": {"r²SCAN": 0.0}}, {"form": "B", "Ar": {"height_A": -0.75, "neighbours_A": {"Ti": [2.52, 2.59, 2.98], "Mo": [2.81, 2.84, 3.0, 3.06]}, "next_atom_beyond_those_A": 3.33, "Voronoi_volume_A3": 21.2, "from_the_nearest_Mo_site_A": 1.2, "Bader_charge_e": -0.27}, "emptiest_Mo_site_before_it_was_emptied": {"height_A": -1.19, "neighbours_A": {"Mo": [2.68, 2.7, 2.72, 2.73, 2.74, 2.76, 3.12, 3.15, 3.2, 3.22], "Ti": [2.74, 2.94, 3.27]}, "next_atom_beyond_those_A": 3.61, "Voronoi_volume_A3": 16.4}, "nearest_atom_to_that_site_now_A": 1.64, "Ar_to_that_A": 1.64, "over_the_lowest_form_eV": {"r²SCAN": 0.07}}, {"form": "C", "Ar": {"height_A": -1.15, "neighbours_A": {"Ti": [2.42], "Mo": [2.71, 2.74, 2.76, 2.79]}, "next_atom_beyond_those_A": 3.39, "Voronoi_volume_A3": 21.3, "from_the_nearest_Mo_site_A": 1.37, "Bader_charge_e": -0.24}, "emptiest_Mo_site_before_it_was_emptied": {"height_A": -1.2, "neighbours_A": {"Mo": [2.66, 2.69, 2.71, 2.71, 2.73, 2.75, 3.13, 3.14, 3.15, 3.22], "Ti": [2.72, 3.0, 3.15]}, "next_atom_beyond_those_A": 3.6, "Voronoi_volume_A3": 16.1}, "nearest_atom_to_that_site_now_A": 1.37, "Ar_to_that_A": 1.37, "over_the_lowest_form_eV": {"r²SCAN": 0.19}}, {"form": "D", "Ar": {"height_A": -1.93, "neighbours_A": {"Mo": [2.47, 2.49, 2.5, 2.56]}, "next_atom_beyond_those_A": 3.25, "Voronoi_volume_A3": 20.8, "from_the_nearest_Mo_site_A": 1.22, "Bader_charge_e": -0.25}, "emptiest_Mo_site_before_it_was_emptied": {"height_A": -3.42, "neighbours_A": {"Mo": [2.71, 2.72, 2.72, 2.72, 2.73, 2.73, 2.73, 2.75, 3.13, 3.13, 3.13, 3.14, 3.15, 3.16]}, "next_atom_beyond_those_A": 4.42, "Voronoi_volume_A3": 15.6}, "nearest_atom_to_that_site_now_A": 1.93, "Ar_to_that_A": 1.93, "over_the_lowest_form_eV": {"r²SCAN": 1.76}}], "lowest_form_over_the_lowest_state_of_Ar_here_eV": {"r²SCAN": 1.11, "PBEsol": 1.28, "RPBE": 0.97}, "main_hops": [{"hop": 1, "between_forms": ["D", "B"], "atoms_that_move_A": [["Mo", 3.1], ["Ar", 1.34]], "Ar_at_the_top": {"height_A": -0.68, "neighbours_A": {"Ti": [2.49, 2.49], "Mo": [2.64, 2.74]}, "next_atom_beyond_those_A": 3.02, "Voronoi_volume_A3": 17.7, "Bader_charge_e": -0.34}, "top_over_its_two_ends_eV": {"r²SCAN": [0.84, 2.52]}, "top_over_the_lowest_form_eV": {"r²SCAN": 2.59}}, {"hop": 2, "between_forms": ["one that isn't listed", "one that isn't listed"], "atoms_that_move_A": [["Mo", 3.06], ["Ar", 1.63]], "Ar_at_the_top": {"height_A": -0.74, "neighbours_A": {"Ti": [2.38, 2.68, 3.06], "Mo": [2.68, 2.75, 2.81, 2.99, 3.04], "N": [3.13]}, "next_atom_beyond_those_A": 3.18, "Voronoi_volume_A3": 17.3, "Bader_charge_e": -0.32}, "top_over_the_lowest_form_eV": {"r²SCAN": 2.65}}, {"hop": 3, "between_forms": ["D", "C"], "atoms_that_move_A": [["Mo", 2.97], ["Ar", 1.17]], "Ar_at_the_top": {"height_A": -0.72, "neighbours_A": {"Ti": [2.45, 2.52], "Mo": [2.72, 2.86, 2.91, 2.96]}, "next_atom_beyond_those_A": 3.12, "Voronoi_volume_A3": 17.5, "Bader_charge_e": -0.34}, "top_over_its_two_ends_eV": {"r²SCAN": [0.91, 2.47]}, "top_over_the_lowest_form_eV": {"r²SCAN": 2.66}}], "lowest_route_along_[-111]": {"hops_in_a_repeat": 14, "repeat_A": {"[-111]": 7.28, "[1-12]": 2.57}, "highest_hop": 3, "migration_barrier_eV": {"r²SCAN": 2.66, "PBEsol": 2.49, "RPBE": 2.49}}, "lowest_route_along_[1-12]": {"hops_in_a_repeat": 14, "repeat_A": {"[-111]": 7.28, "[1-12]": 2.57}, "highest_hop": 3, "migration_barrier_eV": {"r²SCAN": 2.66, "PBEsol": 2.49, "RPBE": 2.49}}}, {"defect": "Ar as an interstitial, or on a site beside an interstitial Mo atom", "searched": {"PET-MAD": {"starts": 332, "forms": 75, "paths": 473}, "r²SCAN": {"forms": 19, "paths": 23, "further_tops_looked_at": 26}}, "forms": [{"form": "A", "Ar": {"height_A": -0.31, "neighbours_A": {"Mo": [2.25, 2.25, 2.42, 2.61], "Ti": [2.27, 2.29]}, "next_atom_beyond_those_A": 2.82, "Voronoi_volume_A3": 12.2, "from_the_nearest_Mo_site_A": 1.81, "Bader_charge_e": -0.69}, "over_the_lowest_form_eV": {"r²SCAN": 0.0}}, {"form": "B", "Ar": {"height_A": -0.3, "neighbours_A": {"Mo": [2.25, 2.27, 2.38], "Ti": [2.27, 2.29]}, "next_atom_beyond_those_A": 2.67, "Voronoi_volume_A3": 12.3, "from_the_nearest_Mo_site_A": 1.76, "Bader_charge_e": -0.68}, "over_the_lowest_form_eV": {"r²SCAN": 0.04}}, {"form": "C", "Ar": {"height_A": -0.31, "neighbours_A": {"Mo": [2.24, 2.26, 2.5, 2.52], "Ti": [2.26, 2.3]}, "next_atom_beyond_those_A": 2.82, "Voronoi_volume_A3": 12.2, "from_the_nearest_Mo_site_A": 1.7, "Bader_charge_e": -0.69}, "over_the_lowest_form_eV": {"r²SCAN": 0.07}}, {"form": "D", "Ar": {"height_A": -0.3, "neighbours_A": {"Mo": [2.24, 2.28, 2.34], "Ti": [2.25, 2.31]}, "next_atom_beyond_those_A": 2.73, "Voronoi_volume_A3": 12.3, "from_the_nearest_Mo_site_A": 1.7, "Bader_charge_e": -0.67}, "over_the_lowest_form_eV": {"r²SCAN": 0.2}}], "lowest_form_over_the_lowest_state_of_Ar_here_eV": {"r²SCAN": 1.99, "PBEsol": 1.86, "RPBE": 2.22}, "main_hops": [{"hop": 1, "between_forms": ["B", "C"], "atoms_that_move_A": [["Ar", 3.0], ["Mo", 1.03]], "Ar_at_the_top": {"height_A": 0.39, "neighbours_A": {"Ti": [2.15, 2.17, 2.46], "Mo": [2.18], "N": [2.34]}, "next_atom_beyond_those_A": 2.86, "Voronoi_volume_A3": 13.3, "Bader_charge_e": -0.46}, "top_over_its_two_ends_eV": {"r²SCAN": [1.73, 1.7]}, "top_over_the_lowest_form_eV": {"r²SCAN": 1.77}}, {"hop": 2, "between_forms": ["A", "one that isn't listed"], "atoms_that_move_A": [["Ar", 3.01], ["Mo", 1.01]], "Ar_at_the_top": {"height_A": 0.46, "neighbours_A": {"Ti": [2.14, 2.17, 2.52], "Mo": [2.19], "N": [2.32]}, "next_atom_beyond_those_A": 2.75, "Voronoi_volume_A3": 13.3, "Bader_charge_e": -0.44}, "top_over_the_lowest_form_eV": {"r²SCAN": 1.78}}, {"hop": 3, "between_forms": ["A", "D"], "atoms_that_move_A": [["Ar", 2.99], ["Mo", 1.02]], "Ar_at_the_top": {"height_A": 0.29, "neighbours_A": {"Ti": [2.14, 2.18, 2.42], "Mo": [2.16], "N": [2.37]}, "next_atom_beyond_those_A": 2.95, "Voronoi_volume_A3": 13.3, "Bader_charge_e": -0.48}, "top_over_its_two_ends_eV": {"r²SCAN": [1.81, 1.61]}, "top_over_the_lowest_form_eV": {"r²SCAN": 1.81}}], "lowest_route_along_[-111]": {"hops_in_a_repeat": 5, "repeat_A": {"[-111]": 7.28, "[1-12]": 2.57}, "highest_hop": 3, "migration_barrier_eV": {"r²SCAN": 1.81, "PBEsol": 2.03, "RPBE": 1.65}}, "lowest_route_along_[1-12]": {"hops_in_a_repeat": 5, "repeat_A": {"[-111]": 7.28, "[1-12]": 2.57}, "highest_hop": 3, "migration_barrier_eV": {"r²SCAN": 1.81, "PBEsol": 2.03, "RPBE": 1.65}}}], "result": {"in the perfect crystal": {"carried_in_r²SCAN_by": "Ar in place of Mo, with one Mo vacancy", "activation_energy_eV": {"r²SCAN": 3.76, "PBEsol": 3.79, "RPBE": 3.45}}, "along [-111]": {"carried_in_r²SCAN_by": "Ar in place of Mo, with one Mo vacancy", "activation_energy_eV": {"r²SCAN": 3.78, "PBEsol": 3.76, "RPBE": 3.46}}, "along [1-12]": {"carried_in_r²SCAN_by": "Ar in place of Mo, with one Mo vacancy", "activation_energy_eV": {"r²SCAN": 3.78, "PBEsol": 3.76, "RPBE": 3.46}}, "segregation_energy_eV_negative_if_bound": {"r²SCAN": -1.32, "PBEsol": -1.12, "RPBE": -1.16}, "easiest_top_over_the_lowest_state_in_the_perfect_crystal_eV": {"r²SCAN": 2.46, "PBEsol": 2.64, "RPBE": 2.3}, "easiest_direction_less_the_perfect_crystal_eV": {"r²SCAN": 0.02, "PBEsol": -0.03, "RPBE": 0.01}, "agreement": "In r²SCAN, PBEsol and RPBE the difference is within 0.05 eV of zero.", "with_the_segregation_energy_counted": {"about": "That difference plus the segregation energy is the change in the activation energy of the flux of Ar, while it's dilute and in equilibrium with the perfect crystal. A strongly bound one soon fills its sites, and then gains less.", "easiest_direction_less_the_perfect_crystal_eV": {"r²SCAN": -1.3, "PBEsol": -1.15, "RPBE": -1.15}, "agreement": "The methods agree on the sign. In r²SCAN, PBEsol and RPBE that flux has a lower activation energy along the interface. They span 0.15 eV, or 12% of the largest."}, "log10_rates": {"about": "The common logarithm of (kT/h) exp(−E/kT), per second, with that activation energy as E. The prefactor is assumed, and entropies and correlation are left out, so it may be off by a few powers of ten.", "at_100_C": {"easiest direction": {"r²SCAN": -38.2, "PBEsol": -37.9, "RPBE": -33.8, "spread": 4.4}, "perfect crystal": {"r²SCAN": -37.9, "PBEsol": -38.3, "RPBE": -33.7, "spread": 4.6}}, "at_400_C": {"easiest direction": {"r²SCAN": -15.2, "PBEsol": -15.0, "RPBE": -12.8, "spread": 2.4}, "perfect crystal": {"r²SCAN": -15.0, "PBEsol": -15.2, "RPBE": -12.7, "spread": 2.5}}}}, "structures": {"of": "Ar in place of Mo, with one Mo vacancy, at the interface, relaxed in r²SCAN", "cell_A": [[7.2762, 2.5725, 0.0], [-1.819, 12.8626, 0.0], [1.4082, 1.3979, 23.1221]], "interface_at_z_A": 11.56, "symbols": "N N N N N N N N N N N N N Ti Ti Ti Ti Ti Ti Ti Ti Ti Ti Ti Ti Ti Mo Mo Mo Mo Mo Mo Mo Mo Mo Mo Mo Mo Mo Mo Ti Ti Ti Ti Ti Ti Ti Ti Ti Ti Ti Ti Ti N N N N N N N N N N N N N Ti Ti Ti Ti Ti Ti Ti Ti Ti Ti Ti Ti Ti N N N N N N N N N N N N N Ti Ti Ti Ti Ti Ti Ti Ti Ti Ti Ti Ti Ti Mo Mo Mo Mo Mo Mo Mo Mo Mo Mo Mo Mo Mo Mo Mo Mo Mo Mo Mo Mo Mo Mo Mo Mo Mo Mo Mo Mo Mo Mo Mo Mo Mo Mo Mo Mo Mo Mo Mo Mo Mo Mo Mo Mo Mo Mo Mo Mo Mo Mo Mo Mo Mo Mo Mo Mo Mo Mo Mo Mo Mo Mo Mo Mo Mo Mo Mo Mo Ar", "lowest_form_A": [[0.02, 13.75, 18.85], [1.5, 11.16, 18.86], [6.19, 3.46, 18.85], [5.85, 13.73, 18.86], [7.36, 11.15, 18.87], [1.68, 6.02, 18.86], [2.94, 13.74, 18.85], [4.42, 11.15, 18.86], [5.99, 8.58, 18.86], [7.6, 6.03, 18.85], [3.03, 8.58, 18.87], [4.64, 6.02, 18.85], [3.26, 3.46, 18.85], [1.85, 2.61, 20.04], [1.47, 12.88, 20.05], [6.18, 5.19, 20.03], [5.85, 15.46, 20.05], [-0.0, 10.3, 20.05], [1.55, 7.74, 20.03], [4.77, 2.6, 20.05], [4.37, 12.88, 20.05], [5.86, 10.31, 20.04], [7.5, 7.76, 20.02], [2.92, 10.3, 20.05], [4.52, 7.74, 20.02], [3.21, 5.19, 20.02], [-0.44, 14.19, 22.39], [3.23, 3.9, 22.43], [2.43, 6.52, 22.39], [1.53, 9.12, 22.4], [0.56, 11.66, 22.37], [5.93, 3.9, 22.41], [5.13, 6.5, 22.4], [4.26, 9.12, 22.4], [3.32, 11.68, 22.38], [2.31, 14.2, 22.38], [7.82, 6.48, 22.42], [6.98, 9.1, 22.39], [6.07, 11.69, 22.39], [5.07, 14.22, 22.37], [4.37, 12.99, 12.82], [6.04, 10.27, 12.74], [1.39, 12.92, 12.72], [2.94, 10.28, 12.74], [4.66, 7.76, 12.74], [6.18, 5.18, 12.73], [0.07, 10.34, 12.77], [1.69, 7.74, 12.73], [3.27, 5.18, 12.73], [4.69, 2.61, 12.72], [0.34, 5.17, 12.73], [1.8, 2.61, 12.73], [5.8, 15.48, 12.73], [2.94, 12.03, 13.87], [4.53, 9.48, 13.89], [0.01, 12.04, 13.94], [1.57, 9.46, 13.93], [3.17, 6.91, 13.91], [4.69, 4.33, 13.92], [5.89, 12.04, 13.87], [0.21, 6.9, 13.9], [1.77, 4.33, 13.92], [3.25, 1.75, 13.93], [6.11, 6.91, 13.91], [7.61, 4.33, 13.94], [4.36, 14.63, 13.95], [2.9, 13.74, 15.13], [4.46, 11.18, 15.11], [-0.02, 13.75, 15.13], [1.53, 11.19, 15.12], [3.09, 8.61, 15.13], [4.63, 6.04, 15.13], [5.86, 13.74, 15.14], [0.12, 8.62, 15.12], [1.69, 6.05, 15.13], [3.22, 3.47, 15.13], [6.02, 8.62, 15.13], [7.56, 6.05, 15.13], [6.14, 3.46, 15.13], [1.48, 12.89, 16.4], [3.01, 10.32, 16.39], [5.83, 15.46, 16.4], [0.07, 10.32, 16.39], [1.63, 7.75, 16.38], [3.19, 5.18, 16.38], [4.41, 12.88, 16.39], [5.95, 10.32, 16.38], [7.52, 7.75, 16.38], [1.79, 2.6, 16.39], [4.58, 7.74, 16.39], [6.13, 5.18, 16.38], [4.72, 2.6, 16.39], [1.47, 14.6, 17.66], [2.98, 12.02, 17.65], [7.63, 4.32, 17.66], [0.05, 12.02, 17.65], [1.56, 9.44, 17.64], [3.12, 6.88, 17.64], [4.4, 14.6, 17.65], [5.9, 12.01, 17.65], [7.45, 9.44, 17.64], [1.75, 4.31, 17.65], [4.5, 9.44, 17.64], [6.07, 6.88, 17.64], [4.69, 4.32, 17.66], [4.6, 14.1, 1.48], [0.96, 1.23, 1.5], [0.06, 3.82, 1.52], [6.45, 8.96, 1.5], [5.52, 11.54, 1.47], [1.87, 14.1, 1.49], [2.78, 3.81, 1.52], [1.9, 6.39, 1.51], [0.98, 8.97, 1.48], [0.06, 11.54, 1.47], [5.5, 3.81, 1.51], [4.62, 6.39, 1.52], [3.72, 8.96, 1.48], [2.79, 11.54, 1.47], [3.7, 12.81, 3.71], [5.52, 15.38, 3.72], [6.44, 5.09, 3.73], [5.51, 7.67, 3.72], [4.62, 10.24, 3.71], [0.97, 12.81, 3.71], [1.88, 2.52, 3.72], [0.97, 5.09, 3.73], [0.07, 7.67, 3.7], [-0.84, 10.24, 3.72], [4.62, 2.52, 3.72], [3.7, 5.09, 3.73], [2.78, 7.67, 3.71], [1.89, 10.24, 3.72], [2.79, 11.52, 5.94], [4.61, 14.09, 5.96], [5.53, 3.8, 5.96], [4.62, 6.38, 5.95], [3.71, 8.96, 5.95], [0.07, 11.51, 5.96], [0.99, 1.22, 5.97], [0.07, 3.8, 5.95], [6.44, 8.95, 5.94], [5.53, 11.52, 5.93], [1.88, 14.09, 5.96], [2.8, 3.8, 5.95], [1.88, 6.38, 5.95], [0.98, 8.96, 5.95], [1.91, 10.23, 8.18], [3.76, 12.84, 8.13], [4.63, 2.52, 8.18], [3.7, 5.07, 8.18], [2.76, 7.64, 8.15], [-0.82, 10.24, 8.17], [5.57, 15.39, 8.19], [6.44, 5.08, 8.19], [5.51, 7.64, 8.15], [4.6, 10.2, 8.11], [1.04, 12.8, 8.21], [1.89, 2.52, 8.19], [0.97, 5.07, 8.17], [0.02, 7.66, 8.17], [0.95, 8.98, 10.35], [1.98, 14.14, 10.38], [2.79, 3.78, 10.4], [1.79, 6.32, 10.37], [4.74, 14.2, 10.36], [5.58, 3.8, 10.41], [4.53, 6.33, 10.38], [3.61, 8.76, 10.33], [0.21, 11.56, 10.37], [1.06, 1.25, 10.41], [7.29, 6.35, 10.39], [6.41, 8.84, 10.38], [4.3, 11.46, 10.85]], "top_of_the_easiest_route_A": [[0.02, 13.75, 18.85], [1.5, 11.16, 18.86], [6.19, 3.46, 18.85], [5.85, 13.73, 18.86], [7.36, 11.15, 18.87], [1.68, 6.02, 18.86], [2.94, 13.74, 18.85], [4.42, 11.15, 18.86], [5.99, 8.58, 18.86], [7.6, 6.03, 18.85], [3.03, 8.58, 18.87], [4.64, 6.02, 18.85], [3.26, 3.46, 18.85], [1.85, 2.61, 20.04], [1.47, 12.88, 20.05], [6.18, 5.19, 20.03], [5.85, 15.46, 20.05], [-0.0, 10.3, 20.05], [1.55, 7.74, 20.03], [4.77, 2.6, 20.05], [4.37, 12.88, 20.05], [5.86, 10.31, 20.04], [7.5, 7.76, 20.02], [2.92, 10.3, 20.05], [4.52, 7.74, 20.02], [3.21, 5.19, 20.02], [-0.44, 14.19, 22.39], [3.23, 3.9, 22.43], [2.43, 6.52, 22.39], [1.53, 9.12, 22.4], [0.56, 11.66, 22.37], [5.93, 3.9, 22.41], [5.13, 6.5, 22.4], [4.26, 9.12, 22.4], [3.32, 11.68, 22.38], [2.31, 14.2, 22.38], [7.82, 6.48, 22.42], [6.98, 9.1, 22.39], [6.07, 11.69, 22.39], [5.07, 14.22, 22.37], [4.39, 12.87, 12.76], [5.99, 10.28, 12.8], [1.46, 12.88, 12.72], [3.1, 10.34, 12.8], [4.67, 7.73, 12.74], [6.17, 5.17, 12.72], [0.02, 10.33, 12.74], [1.75, 7.69, 12.78], [3.27, 5.16, 12.73], [4.7, 2.59, 12.72], [0.34, 5.17, 12.72], [1.8, 2.58, 12.7], [5.76, 15.45, 12.7], [2.96, 12.04, 13.95], [4.56, 9.45, 13.94], [0.01, 12.02, 13.87], [1.59, 9.47, 13.86], [3.18, 6.89, 13.92], [4.69, 4.31, 13.92], [5.92, 12.03, 13.94], [0.23, 6.89, 13.92], [1.77, 4.31, 13.91], [3.26, 1.72, 13.92], [6.12, 6.89, 13.91], [7.61, 4.3, 13.91], [4.36, 14.59, 13.93], [2.92, 13.74, 15.13], [4.48, 11.18, 15.15], [-0.02, 13.73, 15.1], [1.52, 11.16, 15.12], [3.08, 8.61, 15.14], [4.64, 6.03, 15.13], [5.86, 13.75, 15.12], [0.16, 8.61, 15.13], [1.7, 6.03, 15.13], [3.22, 3.45, 15.12], [6.04, 8.6, 15.14], [7.57, 6.03, 15.12], [6.15, 3.46, 15.12], [1.48, 12.88, 16.39], [3.01, 10.31, 16.39], [5.83, 15.46, 16.39], [0.07, 10.31, 16.39], [1.63, 7.74, 16.39], [3.2, 5.16, 16.38], [4.42, 12.89, 16.4], [5.97, 10.31, 16.4], [7.53, 7.73, 16.38], [1.79, 2.59, 16.38], [4.58, 7.74, 16.39], [6.14, 5.17, 16.38], [4.72, 2.6, 16.39], [1.47, 14.6, 17.65], [2.97, 12.01, 17.65], [7.63, 4.31, 17.65], [0.05, 12.02, 17.65], [1.56, 9.44, 17.65], [3.12, 6.87, 17.64], [4.4, 14.6, 17.65], [5.91, 12.01, 17.65], [7.45, 9.44, 17.65], [1.75, 4.31, 17.65], [4.5, 9.43, 17.65], [6.08, 6.87, 17.64], [4.69, 4.31, 17.65], [4.59, 14.11, 1.48], [0.95, 1.24, 1.5], [0.05, 3.82, 1.52], [6.44, 8.98, 1.5], [5.52, 11.55, 1.47], [1.86, 14.11, 1.48], [2.77, 3.82, 1.52], [1.89, 6.4, 1.51], [0.98, 8.98, 1.48], [0.05, 11.54, 1.47], [5.5, 3.82, 1.51], [4.61, 6.4, 1.52], [3.71, 8.98, 1.48], [2.78, 11.55, 1.48], [3.69, 12.84, 3.7], [5.51, 15.4, 3.72], [6.43, 5.12, 3.72], [5.51, 7.7, 3.72], [4.61, 10.27, 3.72], [0.96, 12.82, 3.72], [1.88, 2.54, 3.72], [0.96, 5.12, 3.73], [0.06, 7.7, 3.71], [-0.86, 10.27, 3.71], [4.6, 2.54, 3.72], [3.7, 5.12, 3.72], [2.78, 7.7, 3.72], [1.87, 10.27, 3.71], [2.79, 11.55, 5.94], [4.62, 14.11, 5.96], [5.5, 3.83, 5.95], [4.6, 6.41, 5.95], [3.69, 8.98, 5.93], [0.04, 11.53, 5.98], [0.97, 1.26, 5.95], [0.05, 3.84, 5.95], [6.43, 8.99, 5.96], [5.51, 11.56, 5.93], [1.88, 14.13, 5.94], [2.77, 3.84, 5.96], [1.88, 6.4, 5.94], [0.93, 8.99, 5.96], [1.91, 10.3, 8.11], [3.78, 12.85, 8.15], [4.61, 2.56, 8.18], [3.68, 5.11, 8.17], [2.74, 7.69, 8.14], [5.52, 15.44, 8.16], [6.41, 5.12, 8.18], [5.48, 7.68, 8.16], [4.61, 10.28, 8.12], [1.04, 12.9, 8.12], [1.86, 2.55, 8.18], [0.92, 5.12, 8.17], [0.0, 7.72, 8.14], [2.81, 11.59, 10.34], [1.91, 14.11, 10.38], [2.74, 3.83, 10.4], [1.8, 6.27, 10.36], [5.3, 11.56, 10.37], [4.61, 14.18, 10.39], [5.5, 3.82, 10.39], [4.51, 6.36, 10.37], [3.72, 8.98, 10.35], [-0.24, 11.12, 9.5], [1.01, 1.24, 10.36], [7.25, 6.34, 10.39], [6.28, 8.9, 10.36], [0.85, 9.03, 10.84]]}, "run_times": ["search for forms and paths on the learned potential PET-MAD, 51 runs (127 to 176 atoms): 1 to 3,965 s each on 8 vCPUs (AMD EPYC 9755).", "search for forms and paths on the learned potential PET-MAD, 3 runs (174 to 176 atoms): 116 to 7,534 s each on 16 vCPUs (AMD EPYC 9755, Intel Xeon 6975P-C).", "force constants on the learned potential PET-MAD, from which DFT's optimiser starts, 30 runs (174 to 176 atoms): 47 to 368 s each on 8 vCPUs (AMD EPYC 9755).", "r²SCAN relaxations of forms, paths and saddles in the DFT code, 43 runs (174 to 176 atoms): 14 to 378 s each on one H100.", "r²SCAN single point, with a search for lower electronic states, in the DFT code, 23 runs (127 to 176 atoms): 34 to 69 s each on one H100.", "PBEsol stresses of the perfect crystal, for its lattice, in the DFT code (1 atoms): 5 s on 16 vCPUs (AMD EPYC).", "PBEsol single point, with a search for lower electronic states, in the DFT code, 14 runs (127 to 176 atoms): 28 to 37 s each on one H100.", "RPBE stresses of the perfect crystal, for its lattice, in the DFT code (1 atoms): 4 s on 16 vCPUs (AMD EPYC).", "RPBE single point, with a search for lower electronic states, in the DFT code, 14 runs (127 to 176 atoms): 18 to 41 s each on one H100.", "r²SCAN single point, with a search for lower electronic states, in the DFT code (175 atoms): 56 s on one H200.", "PBEsol single point, with a search for lower electronic states, in the DFT code (175 atoms): 27 s on one H200.", "RPBE single point, with a search for lower electronic states, in the DFT code (175 atoms): 27 s on one H200.", "r²SCAN relaxations of forms, paths and saddles in the DFT code, 17 runs (127 to 129 atoms): 315 to 2,429 s each on 8 vCPUs (AMD EPYC 9755).", "r²SCAN relaxations of forms, paths and saddles in the DFT code, in which at least one calculation stopped for want of memory: 421 s on 8 vCPUs (AMD EPYC 9755).", "r²SCAN relaxations of forms, paths and saddles in the DFT code (129 atoms): 2,048 s on 16 vCPUs (AMD EPYC 9755).", "r²SCAN single point, with a search for lower electronic states, in the DFT code (128 atoms): 387 s on 16 vCPUs (AMD EPYC).", "PBEsol single point, with a search for lower electronic states, in the DFT code (128 atoms): 217 s on 16 vCPUs (AMD EPYC).", "RPBE single point, with a search for lower electronic states, in the DFT code (128 atoms): 160 s on 16 vCPUs (AMD EPYC)."]}